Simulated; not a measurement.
{"fragment": "CH3O", "formula": "CH3O", "covered_by": "acac*, 3 in the cell, or 1.6 a nm²", "abbreviations": {"acac": "acetylacetonate, C5H7O2"}, "face": "Ir(211)", "about": "Part of a network of reactions for the thermal atomic layer deposition of Ir on itself. The slab was cut from the crystal at rev-vdW-DF2's lattice (a = 3.859 Å), and is 8.5 Å thick, with its lowest 50% of atoms held. It has (111) terraces three atoms wide, between (100) steps. In rev-vdW-DF2's tests of this slab with Cl, CO and an adatom, a finer k-mesh than the energies' moved an energy of adsorption by up to 0.008 eV (0.4%), a wider cell (where the site was the same) by 0.009 eV (0.5%), and more held layers by 0.02 eV (1.2%), where the percentages are of those energies' mean size.", "method": "Plane-wave PAW DFT in our DFT code. rev-vdW-DF2 made the structures and vibrations, from starts that learned potentials proposed, and r²SCAN+rVV10, optB88-vdW and RPBE are single points on those structures. optB88-vdW is close kin to rev-vdW-DF2, so their agreement shows little. RPBE has no dispersion, so it binds large fragments too weakly, to the slab and to each other. A star marks what is adsorbed. Energies are electronic, with no zero-point energy unless they say so. PET-MAD ran with D3 dispersion. The slab is Ir120, with its lowest 60 atoms held, in a cell of 1.82 nm² by 27.5 Å, with a dipole correction. Its k-mesh is 2×2 shifted for structures and 2×2 shifted for energies, which are extrapolated from a Gaussian smearing of 0.2 eV. Each energy had a search for lower electronic states. rev-vdW-DF2's also tested for a magnet, and the other methods have spin only where it found one. In a bond or a structure the slab's atoms are marked (s) and the layer's (l), and z is from the slab's highest atom under the layer alone. Atoms count as bonded within 1.22 times the sum of their covalent radii plus 0.1 Å, and hollows of different stacking aren't told apart. Wavenumbers are with the slab held still, so by the reduced mass the stretch of a bond to one of its atoms is too low, by up to about half where that atom is much the lighter. The layer is held still too, so the stretch of a heavy atom's bond to one of its light atoms can be several times too low. The layer's copies are spectators, and whatever the equation names is added to them. Every structure has that same count, which stay whole on the slab but are arranged anew, and its energy is taken against the layer alone, as its own search arranged it, which needn't be the lowest way. What is added can squeeze the spectators into the rest of a small cell, which can cost more than on a wide face at this coverage. Only a metal atom that is added, bare or in a complex, may bond to spectators, and not if one of its ligands is their like. Any other bond to one counts as another species, and so as another step. Whether such a layer would form, or last at a process's temperature, isn't tested here.", "the_layer_alone_in_rev-vdW-DF2": {"copies_by_their_bonds": {"C to 1 Ir (×2); O to 1 Ir (×2)": 2, "C to 1 Ir (×3); O to 1 Ir (×2)": 1}}, "known_errors": ["Against 9 binding energies of H, O and small molecules on Ru, Rh and Ir, derived from measurements, the mean absolute error was 0.33 eV (29% of the mean size) in rev-vdW-DF2, 0.49 (43%) in r²SCAN+rVV10, 0.33 (29%) in optB88-vdW and 0.29 (25%) in RPBE. In rev-vdW-DF2, all of them were too strong. RPBE's error is mostly that of NH₃ and two alkanes, which it binds too weakly or not at all. In rev-vdW-DF2, 7 differences between them of over 0.2 eV (0.61 on average) were 25% off, and 100% had the right sign. So rev-vdW-DF2 missed our pass mark (0.2 eV and 25%, with differences under 50% off and 85% right in sign). Trends between faces are barely tested. No measured case had a halogen, a precursor or a large ligand, or was on Mo or a compound.", "That check is of clean faces. Among spectators only two values were checked, water's binding among O on Ru and CO's barrier to burning among O on Rh (with 0.44 of a layer, against the measured 0.5), and the mean absolute error was 0.18 eV (20% of the mean size) in rev-vdW-DF2, 0.33 (37%) in r²SCAN+rVV10, 0.18 (21%) in optB88-vdW and 0.27 (30%) in RPBE. These are too few for a pass.", "A lower arrangement may exist. A fragment that is no step's reactant has seldom had such a start.", "Of 161 random states and tops on covered faces, a search twice as long from another seed found one lower by over 0.1 eV for 29 (18%), by 1.12 eV at most, and only a higher one for 25. It found one for 1 of the 2 that had none.", "In 14 random cases with no spin in the narrower cells, VASP's r²SCAN+rVV10 gave the saddles' heights over their two ends within 0.008 eV of this program's on average (1.0% of their mean size), and 0.04 eV at worst."], "search": "The learned potential PET-MAD relaxed 66 starts, and then 32 changes to the lowest. Some were set aside, as it bonded to a spectator (6 starts); a spectator broke up (4 starts); it broke up (1 start). Another learned potential relaxed the lowest again. DFT relaxed 4 of the proposed structures.", "reaction": "CH4(g) + H2O(g) → CH3O* + 1.5 H2(g)", "its_energy_eV": {"covered": {"rev-vdW-DF2": 0.34, "r²SCAN+rVV10": 0.31, "optB88-vdW": 0.25, "RPBE": 1.11, "range": "0.86 eV, 171% of their mean size (0.09 eV without RPBE)", "signs": "agree"}, "clean": {"rev-vdW-DF2": 0.26, "r²SCAN+rVV10": 0.21, "optB88-vdW": 0.18, "RPBE": 0.98}}, "rise_from_the_clean_face_eV": {"rev-vdW-DF2": 0.08, "r²SCAN+rVV10": 0.1, "optB88-vdW": 0.06, "RPBE": 0.13, "range": "0.07 eV, of values near zero (0.04 eV without RPBE)", "signs": "agree"}, "in_rev-vdW-DF2": {"bonded": "O to 2 Ir", "bonded_on_the_clean_face": "O to 2 Ir", "bonds_to_the_slab_Å": {"O5–Ir(s)": [2.09, 2.1]}, "own_bonds_Å": {"C1–H2": 1.1, "C1–H3": 1.1, "C1–H4": 1.1, "C1–O5": 1.44}, "bader_charge_e": -0.41, "bader_charges_e": {"C1": 0.46, "H2": 0.02, "H3": 0.04, "H4": 0.02, "O5": -0.95}, "work_function_eV": {"the_layer_alone": 4.23, "with_it": 4.13}, "wavenumbers_cm-1": "78 119 141 225 338 366 957 1116 1129 1399 1412 1425 2903 2981 3000", "to_the_nearest_spectators_Å": ["H3–O(l) 3.18", "H2–H(l) 3.57", "H2–O(l) 4.01"], "structure_Å": "C1 0.00 0.00 2.25; H2 0.20 -0.88 2.88; H3 0.86 0.18 1.58; H4 -0.17 0.89 2.88; O5 -1.20 -0.26 1.51; Ir(s) -1.81 1.01 -0.05; Ir(s) -1.26 -1.66 -0.05; O(l) 1.80 3.21 1.32; H(l) 3.21 -2.66 2.17; O(l) -0.79 -4.67 2.04"}, "notes": ["Some of the clean face's values are from a cell of another width."], "run_times": ["a search for a fragment's layers with the learned potential PET-MAD (260 atoms): 10,130 s on 16 vCPUs (AMD EPYC).", "anneals by molecular dynamics, and relaxations with a learned potential, and not DFT (162 atoms): 131 s on one shared H100.", "relaxations with a learned potential, and not DFT, 2 runs (162 to 167 atoms): 1 to 2 s each on one shared H100.", "rev-vdW-DF2 relaxation of a slab in our DFT code, 8 runs (162 to 167 atoms): 753 to 1,694 s each on 16 vCPUs (AMD EPYC, Intel Xeon).", "rev-vdW-DF2 single point on a slab in our DFT code, with a search for lower electronic states, 4 runs (162 to 167 atoms): 196 to 1,826 s each on 16 vCPUs (AMD EPYC, Intel Xeon).", "a search for a fragment's poses with the learned potential PET-MAD (125 atoms): 176 s on 16 vCPUs (Intel Xeon).", "a search for a fragment's poses among spectators with the learned potential PET-MAD (167 atoms): 764 s on 16 vCPUs (AMD EPYC).", "r²SCAN+rVV10 single point on a slab in our DFT code, with a search for lower electronic states, 2 runs (162 to 167 atoms): 285 to 373 s each on 16 vCPUs (AMD EPYC).", "optB88-vdW single point on a slab in our DFT code, with a search for lower electronic states, 2 runs (162 to 167 atoms): 160 to 250 s each on 16 vCPUs (AMD EPYC, Intel Xeon).", "RPBE single point on a slab in our DFT code, with a search for lower electronic states, 2 runs (162 to 167 atoms): 88 to 89 s each on 16 vCPUs (AMD EPYC).", "rev-vdW-DF2 force constants of an adsorbate by finite differences in our DFT code (167 atoms): 3,771 s on 16 vCPUs (Intel Xeon)."]}